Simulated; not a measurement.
{"formula": "Mn2GaCrO6", "space_group": "P1", "property": "orbital make-up of the electronic states", "method": {"name": "r²SCAN+U (U = 1.7 eV on Mn and 1 eV on Cr), with Löwdin's projections of the states", "program": "our DFT code", "known_error": "In our tests on eleven compounds of Cr to Ni, VASP's U, which acts on other orbitals than our DFT code's, gave the d states 1 to 9 points more of the valence edge, in one made the lowest empty state another band's, and moved the d states' centre up by up to 0.4 eV and the anion's p down by up to 0.6 in the five where those were compared, while another choice of orbitals often changes a share by 10 to 60% of itself."}, "notes": ["Our DFT code projects the states on free atoms' orbitals, made orthogonal by Löwdin's method, and our own script averages over energy, so counts and shares are approximate.", "A shell's centre is the mean energy of the middle 80% of its filled states, over all its element's atoms, and its marks are the means around their 10% and 90% points. Its count includes its share of the bonds, so a formally empty shell has one too.", "What a shell has below the lowest energy that is counted, as in the 2s bands of N, O and F, is left out, so its count can be short.", "Energies are from the valence-band top, and states are counted down to −12 eV, or −17 for Ga 4s. A shell may have gaps between its marks, so its centre is a mean and needn't be a level. Weight in a distant band can pull a mark far out, and the centre too.", "The U lowers the filled states of the shell that it acts on and raises the empty ones, so these figures depend on its size.", "The shares of the highest filled and the lowest empty state are means over any states that are degenerate with them. Those within 0.3 eV can differ, since a flatter band nearby can outweigh that state.", "The rest of the states lies in shells that aren't named, such as most elements' outer s, or in no orbital, as between the atoms. Most metals' empty p shells aren't projected on, so their neighbours' counts and shares take in part of that weight.", "The remaining notes are on the crystal's structure and ground state.", "In our tests on oxides, the gap in r²SCAN with a U missed measured ones by 0.5 eV on average, and was about as often too wide as too narrow.", "r²SCAN+U can choose the wrong magnetic order, or give one to a crystal that really has none."], "caution": "The crystal's structure or ground state is in some doubt; see the notes after the results.", "structure": {"cell": {"a": 4.979, "b": 5.032, "c": 5.335, "alpha": 64.53, "beta": 62.24, "gamma": 61.12}, "sites": [["Mn", "1a", 0, 0, 0], ["Mn", "1a", 0.4931, 0.5001, 0.5108], ["Ga", "1a", 0.1933, 0.2104, 0.3911], ["Cr", "1a", 0.693, 0.7009, 0.9131], ["O", "1a", 0.097, 0.4226, 0.6952], ["O", "1a", 0.28, 0.9275, 0.1903], ["O", "1a", 0.4078, 0.8046, 0.6984], ["O", "1a", 0.5839, 0.308, 0.2033], ["O", "1a", 0.8065, 0.0842, 0.7201], ["O", "1a", 0.8879, 0.5874, 0.2214]], "relaxed_in": "r²SCAN+U (U = 1.7 eV on Mn and 1 eV on Cr)", "starting_structure": "a calculated one from the Alexandria database"}, "values": {"filled_shells": {"Mn 3d": {"electrons_per_atom": 4.9, "centre_eV": -3.91, "lower_mark_eV": -6.2, "upper_mark_eV": -1.2}, "Ga 4s": {"electrons_per_atom": 0.5, "centre_eV": -7.09, "lower_mark_eV": -7.8, "upper_mark_eV": -3.4}, "Ga 4p": {"electrons_per_atom": 0.7, "centre_eV": -5.28, "lower_mark_eV": -6.6, "upper_mark_eV": -2.6}, "Cr 3d": {"electrons_per_atom": 4.1, "centre_eV": -2.64, "lower_mark_eV": -5.9, "upper_mark_eV": -0.8}, "O 2p": {"electrons_per_atom": 5.0, "centre_eV": -3.94, "lower_mark_eV": -6.5, "upper_mark_eV": -1.7}}, "shares_within_0.3_eV_of_the_valence_band_top_percent": {"O 2p": 50, "Mn 3d": 39, "Cr 3d": 6, "the rest": 4}, "shares_within_0.3_eV_of_the_conduction_band_bottom_percent": {"Mn 3d": 54, "O 2p": 36, "Cr 3d": 3, "Ga 4p": 1, "the rest": 6}, "shares_of_the_highest_filled_state_percent": {"O 2p": 51, "Mn 3d": 39, "Cr 3d": 6, "the rest": 4}, "shares_of_the_lowest_empty_state_percent": {"Mn 3d": 57, "O 2p": 34, "Cr 3d": 2, "Ga 4p": 1, "the rest": 6}}, "ground_state": {"method": "r²SCAN+U", "program": "our DFT code", "energy_above_hull_meV_per_atom": 60, "magnetic_order": "antiferromagnetic"}, "notes_on_the_results": {"notes": ["The remaining notes are on the crystal's structure and ground state.", "In rougher runs, whose k-points may differ, another magnetic order lies only 2.8 meV per Mn or Cr atom above the one that is given, and has a gap in r²SCAN+U that is about 0.7 eV narrower.", "The electrons with a U may settle in several states, and this is the lowest that a search found in this cell."]}, "run_times": {"this_property": ["Our DFT code, r²SCAN+U single point with density of states (20 atoms, 100 k-points, 880-point k-mesh for the density of states, spin-polarised): 4.6 min on 16 vCPUs (AMD EPYC)."]}}